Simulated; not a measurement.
{"material": "SnS₂ on TiNBr", "family": "stacked monolayers of unlike semiconductors", "design": {"first": "TiNBr", "second": "SnS2"}, "what": "The band offsets of one monolayer on another. The barrier for an electron is the second sheet's conduction edge less the first's, and for a hole the first's valence edge less the second's. Where a sheet's two faces are of different elements, the one named last faces the other sheet. A polar sheet's free structure may be given either way up. No sheet's stability was tested. Structures are Cartesian, in Å.", "method": "Each free sheet is relaxed in r²SCAN+rVV10 within its structure type, after a rough relaxation in PBEsol. Its band edges against the vacuum are HSE06's, with r²SCAN's shift by spin–orbit coupling. A slightly strained common cell, relaxed in r²SCAN+rVV10, adds the dipole that joining makes. It stands for a twisted or incommensurate stack, on which the spacing and binding depend. The sheets' mixing of states and screening of each other are left out, as are excitons, and an alloy is one ordered cell. All is in VASP, without spin polarisation.", "check_against_measurements": {"summary": "No barrier for electrons was scored against a measurement in this family. Five between dichalcogenides of Mo, W or Pt were missed by 0.07 eV on average (Baranowski 2017, Li 2021, Catanzaro 2023, Zhao 2024, Zhang 2025). The one that was found for another sheet, from MoS₂ into BN, is converted from two measurements for holes that disagree (Xing 2020, Huberich 2026), and the calculation is 1.3 eV under their mean. The barrier for holes failed its check, mostly through doubtful measurements that it missed by up to 2.8 eV, as from WSe₂ into SnS₂ (Zribi 2019). It was 0.4 to 0.5 eV too small into BN from three dichalcogenides (Ulstrup 2019, Sushko 2020, Magorrian 2022), and 0.4 too large from MoSe₂ into PbI₂ (Xiao 2020). From WS₂ into GaS it is 0.97 eV, against 0.58 for stoichiometric GaS and 0.92 for a sulphur-poor film (Lu 2021). The least change below is a guess from those misses. No binding energy was checked.", "properties": {"barrier for electrons": {"bar": "unchecked", "least_change_taken_as_resolved": "0.6 eV"}}, "failed": {"barrier for holes": "an error in a change of 1.12 eV, against a bar of 0.35 and 1.07 for predicting no change, mostly through three doubtful measurements among nine"}}, "caution": "Some of these results are doubtful; see the notes after them.", "first": {"name": "TiNBr", "formula": "TiNBr", "structure_type": "rectangular, like FeOCl", "edges_against_the_facing_vacuum_eV": {"r2SCAN": {"valence": -6.545, "conduction": -5.611}, "HSE06": {"valence": -6.939, "conduction": -5.342}, "HSE06_with_spin_orbit_shift": {"valence": -6.931, "conduction": -5.334}}, "edges_in_this_cell's_zone": ["Γ", "Γ"], "gap_eV": 1.597, "least_direct_gap_eV": 1.597, "vacuum_rise_from_far_to_facing_side_eV": -0.0, "before_relaxing": {"symbols": ["Ti", "Ti", "N", "Br", "N", "Br"], "cell": [[3.349, 0.0, 0.0], [0.0, 3.927, 0.0], [0.0, 0.0, 19.49912]], "positions": [[0.0, 0.0, 10.41612], [1.6745, 1.9635, 9.083], [0.0, 1.9635, 10.16616], [1.6745, 0.0, 12.49912], [1.6745, 0.0, 9.33296], [0.0, 1.9635, 7.0]]}, "relaxed": {"symbols": ["Ti", "Ti", "N", "Br", "N", "Br"], "cell": [[3.354744, 0.0, 0.0], [0.0, 3.920715, 0.0], [0.0, 0.0, 19.479949]], "positions": [[0.0, 0.0, 10.496397], [1.677372, 1.960358, 8.983553], [0.0, 1.960358, 10.085304], [1.677372, 0.0, 12.479949], [1.677372, 0.0, 9.394645], [0.0, 1.960358, 7.0]]}}, "second": {"name": "SnS2", "formula": "SnS2", "structure_type": "octahedra, like CdI₂", "edges_against_the_facing_vacuum_eV": {"r2SCAN": {"valence": -7.094, "conduction": -5.125}, "HSE06": {"valence": -7.396, "conduction": -4.936}, "HSE06_with_spin_orbit_shift": {"valence": -7.391, "conduction": -4.934}}, "edges_in_this_cell's_zone": ["0.28 Å⁻¹ from Γ", "M"], "gap_eV": 2.457, "least_direct_gap_eV": 2.74, "vacuum_rise_from_far_to_facing_side_eV": 0.0, "before_relaxing": {"symbols": ["S", "Sn", "S"], "cell": [[3.4892, 0.0, 0.0], [-1.7446, 3.021736, 0.0], [0.0, 0.0, 16.753491]], "positions": [[-0.0, 2.014491, 7.0], [0.0, 0.0, 8.376745], [1.7446, 1.007245, 9.753491]]}, "relaxed": {"symbols": ["S", "Sn", "S"], "cell": [[3.656027, 0.0, 0.0], [-1.828014, 3.166213, 0.0], [0.0, 0.0, 16.933342]], "positions": [[-0.0, 2.110808, 7.0], [-0.0, 0.0, 8.466671], [1.828014, 1.055404, 9.933342]]}}, "alignment": "type I, with both carriers lowest in TiNBr", "barriers_from_first_into_second_eV": {"electron": 0.423, "hole": 0.437}, "stack": {"principal_strains": [[-0.0088, -0.0146], [0.0153, 0.009]], "spacing_A": 3.419, "rigid_binding_meV_per_A2": 11.35, "rise_of_second_sheet_by_the_dipole_eV": 0.022, "before_relaxing": {"symbols": ["Ti", "Ti", "N", "Br", "N", "Br", "Ti", "Ti", "N", "Br", "N", "Br", "Ti", "Ti", "N", "Br", "N", "Br", "Ti", "Ti", "N", "Br", "N", "Br", "Ti", "Ti", "N", "Br", "N", "Br", "Ti", "Ti", "N", "Br", "N", "Br", "Ti", "Ti", "N", "Br", "N", "Br", "Ti", "Ti", "N", "Br", "N", "Br", "Ti", "Ti", "N", "Br", "N", "Br", "Ti", "Ti", "N", "Br", "N", "Br", "Ti", "Ti", "N", "Br", "N", "Br", "Ti", "Ti", "N", "Br", "N", "Br", "S", "Sn", "S", "S", "Sn", "S", "S", "Sn", "S", "S", "Sn", "S", "S", "Sn", "S", "S", "Sn", "S", "S", "Sn", "S", "S", "Sn", "S", "S", "Sn", "S", "S", "Sn", "S", "S", "Sn", "S", "S", "Sn", "S", "S", "Sn", "S"], "cell": [[13.301012, 0.0, 0.0], [6.650508, 11.590337, 0.0], [0.0, 0.0, 25.788291]], "positions": [[16.626267, 7.726891, 10.496397], [14.96364, 5.795168, 8.983553], [3.325254, 5.795168, 10.085304], [14.96364, 7.726891, 12.479949], [14.96364, 7.726891, 9.394645], [3.325254, 5.795168, 7.0], [13.301013, 7.726891, 10.496397], [11.638387, 5.795168, 8.983553], [13.301013, 5.795168, 10.085304], [11.638387, 7.726891, 12.479949], [11.638387, 7.726891, 9.394645], [13.301013, 5.795168, 7.0], [13.301013, 3.863446, 10.496397], [11.638386, 1.931722, 8.983553], [13.301013, 1.931722, 10.085304], [11.638386, 3.863446, 12.479949], [11.638386, 3.863446, 9.394645], [13.301013, 1.931722, 7.0], [9.97576, 7.726891, 10.496397], [8.313133, 5.795168, 8.983553], [9.97576, 5.795168, 10.085304], [8.313134, 7.726891, 12.479949], [8.313134, 7.726891, 9.394645], [9.97576, 5.795168, 7.0], [9.97576, 3.863446, 10.496397], [8.313133, 1.931722, 8.983553], [9.97576, 1.931722, 10.085304], [8.313133, 3.863446, 12.479949], [8.313133, 3.863446, 9.394645], [9.97576, 1.931722, 7.0], [9.975759, 0.0, 10.496397], [14.96364, 9.658613, 8.983553], [16.626267, 9.658613, 10.085304], [8.313133, 0.0, 12.479949], [8.313133, 0.0, 9.394645], [16.626267, 9.658613, 7.0], [6.650507, 7.726891, 10.496397], [4.98788, 5.795168, 8.983553], [6.650507, 5.795168, 10.085304], [4.987881, 7.726891, 12.479949], [4.987881, 7.726891, 9.394645], [6.650507, 5.795168, 7.0], [6.650507, 3.863446, 10.496397], [4.98788, 1.931722, 8.983553], [6.650506, 1.931722, 10.085304], [4.98788, 3.863446, 12.479949], [4.98788, 3.863446, 9.394645], [6.650506, 1.931722, 7.0], [6.650506, 0.0, 10.496397], [11.638387, 9.658613, 8.983553], [13.301014, 9.658613, 10.085304], [4.98788, 0.0, 12.479949], [4.98788, 0.0, 9.394645], [13.301014, 9.658613, 7.0], [3.325254, 3.863446, 10.496397], [1.662627, 1.931722, 8.983553], [3.325253, 1.931722, 10.085304], [14.963639, 3.863446, 12.479949], [14.963639, 3.863446, 9.394645], [3.325253, 1.931722, 7.0], [3.325253, 0.0, 10.496397], [8.313134, 9.658613, 8.983553], [9.97576, 9.658613, 10.085304], [1.662627, 0.0, 12.479949], [1.662627, 0.0, 9.394645], [9.97576, 9.658613, 7.0], [0.0, 0.0, 10.496397], [18.288893, 9.658613, 8.983553], [6.650507, 9.658613, 10.085304], [11.638386, 0.0, 12.479949], [11.638386, 0.0, 9.394645], [6.650507, 9.658613, 7.0], [15.145746, 9.382832, 18.788291], [16.680478, 10.868772, 17.32162], [14.634168, 11.463149, 15.854949], [14.122591, 5.816575, 18.788291], [15.657323, 7.302515, 17.32162], [13.611013, 7.896892, 15.854949], [13.099436, 2.250318, 18.788291], [14.634168, 3.736257, 17.32162], [12.587858, 4.330634, 15.854949], [11.564704, 8.491268, 18.788291], [13.099436, 9.977208, 17.32162], [11.053126, 10.571585, 15.854949], [10.541549, 4.925011, 18.788291], [12.076281, 6.41095, 17.32162], [10.029971, 7.005327, 15.854949], [9.518394, 1.358753, 18.788291], [11.053126, 2.844693, 17.32162], [9.006816, 3.43907, 15.854949], [7.983662, 7.599704, 18.788291], [9.518394, 9.085644, 17.32162], [7.472085, 9.680021, 15.854949], [6.960507, 4.033446, 18.788291], [8.495239, 5.519386, 17.32162], [6.448929, 6.113763, 15.854949], [5.937352, 0.467189, 18.788291], [7.472084, 1.953129, 17.32162], [5.425774, 2.547506, 15.854949], [4.40262, 6.708139, 18.788291], [5.937352, 8.194079, 17.32162], [17.192055, 8.788456, 15.854949], [3.379465, 3.141882, 18.788291], [4.914197, 4.627822, 17.32162], [16.1689, 5.222199, 15.854949], [9.006817, 11.165961, 18.788291], [3.891042, 1.061564, 17.32162], [1.844732, 1.655941, 15.854949], [18.726788, 10.274397, 18.788291], [0.31, 0.17, 17.32162], [11.564703, 0.764377, 15.854949]]}, "relaxed": {"symbols": ["Ti", "Ti", "N", "Br", "N", "Br", "Ti", "Ti", "N", "Br", "N", "Br", "Ti", "Ti", "N", "Br", "N", "Br", "Ti", "Ti", "N", "Br", "N", "Br", "Ti", "Ti", "N", "Br", "N", "Br", "Ti", "Ti", "N", "Br", "N", "Br", "Ti", "Ti", "N", "Br", "N", "Br", "Ti", "Ti", "N", "Br", "N", "Br", "Ti", "Ti", "N", "Br", "N", "Br", "Ti", "Ti", "N", "Br", "N", "Br", "Ti", "Ti", "N", "Br", "N", "Br", "Ti", "Ti", "N", "Br", "N", "Br", "S", "Sn", "S", "S", "Sn", "S", "S", "Sn", "S", "S", "Sn", "S", "S", "Sn", "S", "S", "Sn", "S", "S", "Sn", "S", "S", "Sn", "S", "S", "Sn", "S", "S", "Sn", "S", "S", "Sn", "S", "S", "Sn", "S", "S", "Sn", "S"], "cell": [[13.301012, 0.0, 0.0], [6.650508, 11.590337, 0.0], [0.0, 0.0, 25.842327]], "positions": [[16.626028, 7.726982, 10.538263], [14.964029, 5.795195, 8.984176], [3.324978, 5.795249, 10.105782], [14.970693, 7.72534, 12.523363], [14.963559, 7.72686, 9.416858], [3.325198, 5.795197, 7.0], [13.300701, 7.727051, 10.538713], [11.63819, 5.795379, 8.984116], [13.300843, 5.795231, 10.106189], [11.640737, 7.728268, 12.527386], [11.638483, 7.727015, 9.417793], [13.301012, 5.795214, 7.001103], [13.301695, 3.863079, 10.537804], [11.639015, 1.931299, 8.983294], [13.300981, 1.930975, 10.106199], [11.628952, 3.860274, 12.519031], [11.638684, 3.863448, 9.415631], [13.301148, 1.931856, 7.000729], [9.975226, 7.726827, 10.540038], [8.313289, 5.795574, 8.983743], [9.97585, 5.79543, 10.106055], [8.312428, 7.726356, 12.526804], [8.313941, 7.727031, 9.417649], [9.975811, 5.795224, 7.000011], [9.976236, 3.863002, 10.535265], [8.312731, 1.931671, 8.982873], [9.975708, 1.931604, 10.104151], [8.30452, 3.868273, 12.513517], [8.312318, 3.863493, 9.414403], [9.975829, 1.931779, 7.000469], [9.975326, -0.000396, 10.530971], [14.963432, 9.65862, 8.983374], [16.626317, 9.658232, 10.104401], [8.319069, 0.002121, 12.506283], [8.31269, -8.9e-05, 9.412105], [16.626317, 9.658519, 7.000554], [6.64998, 7.726554, 10.538559], [4.987563, 5.795339, 8.9838], [6.65048, 5.795488, 10.104734], [4.991657, 7.723482, 12.523191], [4.988336, 7.72692, 9.416736], [6.650495, 5.795204, 7.000948], [6.651355, 3.863904, 10.535468], [4.987617, 1.931702, 8.983656], [6.650378, 1.93151, 10.105414], [4.984369, 3.869888, 12.521714], [4.985992, 3.86343, 9.416089], [6.650279, 1.931804, 7.000584], [6.650304, 0.00057, 10.534851], [11.638315, 9.658943, 8.984008], [13.301083, 9.659002, 10.106372], [4.992866, 0.0067, 12.519241], [4.987162, -5.3e-05, 9.415049], [13.300873, 9.658468, 7.000736], [3.326134, 3.863762, 10.538867], [1.662599, 1.931341, 8.98402], [3.325046, 1.93177, 10.105227], [14.959321, 3.862113, 12.526929], [14.963018, 3.863379, 9.417484], [3.325179, 1.931748, 7.000671], [3.324826, 0.000166, 10.536811], [8.313144, 9.658796, 8.984033], [9.976122, 9.658584, 10.105853], [1.664299, -0.003069, 12.524042], [1.663472, -4.6e-05, 9.416065], [9.975742, 9.658516, 7.000762], [-0.000698, -0.000755, 10.536898], [18.289572, 9.65842, 8.983301], [6.650826, 9.658702, 10.105448], [11.639489, -0.008136, 12.511382], [11.640265, -8.4e-05, 9.413242], [6.650732, 9.658469, 7.000686], [15.14648, 9.381103, 18.840884], [16.680203, 10.867139, 17.393158], [14.62859, 11.460851, 15.954438], [14.123596, 5.818101, 18.838736], [15.657576, 7.302683, 17.386387], [13.607313, 7.898353, 15.941136], [13.100924, 2.249631, 18.83992], [14.635177, 3.736098, 17.388549], [12.596936, 4.334485, 15.943068], [11.563454, 8.48955, 18.83994], [13.098224, 9.976353, 17.392679], [11.048732, 10.563883, 15.940027], [10.542215, 4.926623, 18.839721], [12.076806, 6.410472, 17.387881], [10.028506, 7.000887, 15.935796], [9.516728, 1.35656, 18.842327], [11.053371, 2.844327, 17.392819], [9.013369, 3.432929, 15.9469], [7.983312, 7.603894, 18.83736], [9.518598, 9.085646, 17.386721], [7.467734, 9.680405, 15.931642], [6.959739, 4.035807, 18.838822], [8.49546, 5.520698, 17.387366], [6.451295, 6.111767, 15.930618], [5.933742, 0.466479, 18.841249], [7.471034, 1.952684, 17.393751], [5.429974, 2.542231, 15.93808], [4.402908, 6.710196, 18.837359], [5.936775, 8.194774, 17.385349], [17.186947, 8.795732, 15.93373], [3.380333, 3.142364, 18.837933], [4.913559, 4.627875, 17.384972], [16.173371, 5.224644, 15.9326], [9.006955, 11.166615, 18.838966], [3.89081, 1.060696, 17.388187], [1.846319, 1.658515, 15.93596], [18.727673, 10.274496, 18.838882], [0.311987, 0.169455, 17.387556], [11.56216, 0.77178, 15.949379]]}}, "notes_on_the_results": {"warnings": ["One barrier is too near zero for this method to settle the type of alignment."]}, "run_times": ["r²SCAN+rVV10 relaxation of a free sheet in VASP, on 10×8 k-points (6 atoms): 735 s on 16 vCPUs (AMD EPYC).", "r²SCAN and HSE06 bands of a free sheet in VASP, on 14×12 k-points (6 atoms): 1,091 s on 16 vCPUs (Intel Xeon).", "r²SCAN bands of a free sheet with spin–orbit coupling in VASP, on 28×24 k-points (6 atoms): 1,035 s on 16 vCPUs (AMD EPYC).", "r²SCAN+rVV10 relaxation of a free sheet in VASP, on 9×9 k-points (3 atoms): 256 s on 16 vCPUs (AMD EPYC).", "r²SCAN and HSE06 bands of a free sheet in VASP, on 18×18 k-points (3 atoms): 174 s on 16 vCPUs (Intel Xeon).", "r²SCAN bands of a free sheet with spin–orbit coupling in VASP, on 36×36 k-points (3 atoms): 240 s on 16 vCPUs (Intel Xeon).", "r²SCAN+rVV10 search for the stack's spacing in VASP, on 2×2 k-points (111 atoms): 2,702 s on 60 vCPUs (AMD EPYC).", "r²SCAN+rVV10 relaxation of the stack in VASP, on 2×2 k-points (111 atoms): 5,120 s on 60 vCPUs (AMD EPYC).", "r²SCAN+rVV10 energy and dipole of the stack in VASP, on 2×2 k-points (111 atoms): 1,571 s on 60 vCPUs (Intel Xeon).", "r²SCAN+rVV10 energy and dipole of the stack's lower sheet in VASP, on 2×2 k-points (72 atoms): 1,450 s on 60 vCPUs (AMD EPYC).", "r²SCAN+rVV10 energy and dipole of the stack's upper sheet in VASP, on 2×2 k-points (39 atoms): 467 s on 60 vCPUs (AMD EPYC)."]}